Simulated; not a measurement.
{"formula": "Gd2Cr2C3", "space_group": "C2/m", "property": "orbital make-up of the electronic states", "method": {"name": "r²SCAN, with Löwdin's projections of the states", "program": "our DFT code", "known_error": "In our tests on 61 crystals, our DFT code and VASP agreed within 0.05 eV on a centre and 1 point on a share nine times in ten, but another choice of orbitals often changes a share by 10 to 60% of itself, and typically moves a centre by 0.1 eV, or by 0.3 for an early metal's d and 0.7 for a metal's p."}, "notes": ["Our DFT code projects the states on free atoms' orbitals, made orthogonal by Löwdin's method, and our own script averages over energy, so counts and shares are approximate.", "A shell's centre is the mean energy of the middle 80% of its filled states, over all its element's atoms, and its marks are the means around their 10% and 90% points. Its count includes its share of the bonds, so a formally empty shell has one too.", "r²SCAN puts Gd's filled 4f states about 3 eV too high, and its empty ones too low.", "Energies are from the Fermi level, and states are counted down to −12 eV, or −17 for Gd 5d, Cr 3d and C 2p. A shell may have gaps between its marks, so its centre is a mean and needn't be a level. Weight in a distant band can pull a mark far out, and the centre too.", "Densities of states are of both spins, and are converged to about 5%, except beside narrow peaks and in dips. Those at the Fermi level are averaged over about 0.1 eV, so beside a steep edge they take in its tail.", "The rest of the states lies in shells that aren't named, such as most elements' outer s, or in no orbital, as between the atoms. Most metals' empty p shells aren't projected on, so their neighbours' counts and shares take in part of that weight.", "The d shell of Gd is wide enough to take in part of the neighbours' states, so its weight in the filled states and at the Fermi level can be too high.", "These states are calculated without spin–orbit coupling, which would split Gd 4f.", "The remaining notes are on the crystal's structure and ground state.", "r²SCAN puts the magnetic metals Cr, Fe and Co too low in energy beside many of their compounds, so one that has been made can seem unstable, most of all where that element is among its competing phases.", "r²SCAN can give a metal moments that are too large, or that the real one lacks, and can choose the wrong order."], "caution": "The crystal's structure or ground state is in some doubt; see the notes after the results.", "structure": {"cell": {"a": 10.396, "b": 3.428, "c": 5.611, "beta": 105.18}, "sites": [["Gd", "4i", 0.3963, 0, 0.6807], ["Cr", "4i", 0.1575, 0, 0.8943], ["C", "2a", 0, 0, 0], ["C", "4i", 0.2899, 0, 0.2236]], "relaxed_in": "r²SCAN", "starting_structure": "a calculated one from the Materials Project"}, "values": {"filled_shells": {"Gd 5d": {"electrons_per_atom": 2.0, "centre_eV": null, "lower_mark_eV": null, "upper_mark_eV": -0.5}, "Gd 4f": {"electrons_per_atom": 7.0, "centre_eV": -4.92, "lower_mark_eV": -5.1, "upper_mark_eV": -4.7}, "Cr 3d": {"electrons_per_atom": 5.0, "centre_eV": -2.73, "lower_mark_eV": -6.5, "upper_mark_eV": -0.5}, "C 2p": {"electrons_per_atom": 3.2, "centre_eV": -3.53, "lower_mark_eV": -5.0, "upper_mark_eV": -1.9}}, "states_at_the_fermi_level_per_eV_per_atom": 0.54, "mean_states_per_eV_per_atom_in_ranges_from_the_fermi_level": {"−1.5 to 0 eV": 0.57, "−0.3 to 0 eV": 0.53, "0 to 0.3 eV": 0.53, "0 to 1.5 eV": 0.61}, "shares_at_the_fermi_level_percent": {"Cr 3d": 59, "Gd 5d": 27, "C 2p": 8, "Gd 4f": 2, "the rest": 5}, "states_at_the_fermi_level_per_eV_per_atom_of_its_element": {"Gd 5d": 0.5, "Gd 4f": 0.034, "Cr 3d": 1.11, "C 2p": 0.1}}, "ground_state": {"method": "r²SCAN", "program": "our DFT code", "energy_above_hull_meV_per_atom": 10, "magnetic_order": "antiferromagnetic", "kind_of_order_is_decided_in_this_method": false}, "notes_on_the_results": {"notes": ["Part of Gd 5d lies far down, among the s bands, which pull its lower mark down to −9.7 eV, and can pull its centre too, which comes out at −3.19 eV, so neither is given as a value.", "Within 1.5 eV of the Fermi level the density of states, per eV and atom and averaged over about 0.1 eV, is highest (0.91) at −1.15 eV. It stays above half of that from −1.38 to −0.58 eV. Within 1.5 eV of the Fermi level it is lowest (0.13) at the lower end of that range.", "The remaining notes are on the crystal's structure and ground state.", "The magnetic order is undecided, since the lowest states are too close to rank with confidence."]}, "run_times": {"this_property": ["Our DFT code, r²SCAN single point with density of states (14 atoms, 280 k-points, 1,596-point k-mesh for the density of states, spin-polarised): 2.0 min on 16 vCPUs (AMD EPYC)."]}}